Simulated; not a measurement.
{"formula": "C10H30N4NiO6", "space_group": "P-1", "property": "orbital make-up of the electronic states", "method": {"name": "r²SCAN+rVV10, with Löwdin's projections of the states", "program": "our DFT code", "known_error": "In our tests on 61 crystals, our DFT code and VASP agreed within 0.05 eV on a centre and 1 point on a share nine times in ten, but another choice of orbitals often changes a share by 10 to 60% of itself, and typically moves a centre by 0.1 eV, or by 0.3 for an early metal's d and 0.7 for a metal's p."}, "notes": ["Our DFT code projects the states on free atoms' orbitals, made orthogonal by Löwdin's method, and our own script averages over energy, so counts and shares are approximate.", "A shell's centre is the mean energy of the middle 80% of its filled states, over all its element's atoms, and its marks are the means around their 10% and 90% points. Its count includes its share of the bonds, so a formally empty shell has one too.", "What a shell has below the lowest energy that is counted, as in the 2s bands of N, O and F, is left out, so its count can be short.", "Energies are from the valence-band top, and states are counted down to −12 eV. A shell may have gaps between its marks, so its centre is a mean and needn't be a level. Weight in a distant band can pull a mark far out, and the centre too.", "The shares of the highest filled and the lowest empty state are means over any states that are degenerate with them. Those within 0.3 eV can differ, since a flatter band nearby can outweigh that state.", "The rest of the states lies in shells that aren't named, such as most elements' outer s, or in no orbital, as between the atoms. Most metals' empty p shells aren't projected on, so their neighbours' counts and shares take in part of that weight.", "The remaining notes are on the crystal's structure and ground state.", "Without a U, the gap in r²SCAN+rVV10 of a compound with moments on an open d shell can be several times too narrow.", "r²SCAN+rVV10 can choose the wrong magnetic order, or give one to a crystal that really has none."], "caution": "The crystal's structure or ground state is in some doubt; see the notes after the results.", "values": {"filled_shells": {"N 2p": {"electrons_per_atom": 4.0, "centre_eV": -6.07, "lower_mark_eV": -9.1, "upper_mark_eV": -2.4}, "H 1s": {"electrons_per_atom": 0.6, "centre_eV": -6.58, "lower_mark_eV": -9.7, "upper_mark_eV": -3.7}, "Ni 3d": {"electrons_per_atom": 8.3, "centre_eV": -1.69, "lower_mark_eV": -4.4, "upper_mark_eV": -0.7}, "C 2p": {"electrons_per_atom": 2.7, "centre_eV": -6.28, "lower_mark_eV": -8.8, "upper_mark_eV": -3.8}, "O 2p": {"electrons_per_atom": 4.8, "centre_eV": -4.7, "lower_mark_eV": -8.8, "upper_mark_eV": -2.3}}, "shares_within_0.3_eV_of_the_valence_band_top_percent": {"N 2p": 44, "Ni 3d": 38, "H 1s": 6, "C 2p": 2, "the rest": 9}, "shares_within_0.3_eV_of_the_conduction_band_bottom_percent": {"Ni 3d": 80, "O 2p": 7, "N 2p": 4, "C 2p": 3, "H 1s": 1, "the rest": 5}, "shares_of_the_highest_filled_state_percent": {"N 2p": 45, "Ni 3d": 38, "H 1s": 6, "C 2p": 2, "the rest": 8}, "shares_of_the_lowest_empty_state_percent": {"Ni 3d": 78, "O 2p": 7, "C 2p": 4, "N 2p": 3, "H 1s": 2, "the rest": 5}, "other_spins_edge_below_the_valence_band_top_eV": 0.85, "other_spins_edge_above_the_conduction_band_bottom_eV": 0.68, "top_and_bottom_have_opposite_spins": true}, "structure": {"cell": {"a": 6.469, "b": 7.522, "c": 8.707, "alpha": 73.86, "beta": 82.07, "gamma": 77.2}, "sites": [["N", "2i", 0.1551, 0.2118, 0.8521], ["N", "2i", 0.2224, 0.9319, 0.1728], ["H", "2i", -0.0022, 0.3309, 0.1577], ["H", "2i", 0.0152, 0.2908, 0.4732], ["H", "2i", 0.0384, 0.0317, 0.3572], ["H", "2i", 0.0639, 0.3382, 0.8647], ["H", "2i", 0.1195, 0.6111, 0.3709], ["H", "2i", 0.2332, 0.3535, 0.1372], ["H", "2i", 0.2729, 0.8706, 0.4197], ["H", "2i", 0.2773, 0.3354, 0.6167], ["H", "2i", 0.2879, 0.0897, 0.6628], ["H", "2i", 0.2963, 0.201, 0.8962], ["H", "2i", 0.3159, 0.0312, 0.1457], ["H", "2i", 0.3195, 0.8136, 0.1509], ["H", "2i", 0.2994, 0.6218, 0.6733], ["H", "2i", 0.4363, 0.3336, 0.3438], ["H", "2i", 0.4914, 0.4724, 0.804], ["Ni", "1a", 0, 0, 0], ["C", "2i", 0.0196, 0.7396, 0.3964], ["C", "2i", 0.1417, 0.9003, 0.3429], ["C", "2i", 0.1896, 0.2228, 0.6792], ["C", "2i", 0.3681, 0.7352, 0.8598], ["C", "2i", 0.4327, 0.6179, 0.7388], ["O", "2i", 0.0928, 0.4004, 0.1853], ["O", "2i", 0.1715, 0.7977, 0.8845], ["O", "2i", 0.4883, 0.2367, 0.0708]], "relaxed_in": "r²SCAN+rVV10", "starting_structure": "a measured one from the Crystallography Open Database"}, "ground_state": {"method": "r²SCAN+rVV10", "program": "our DFT code", "energy_above_hull_meV_per_atom": 59, "magnetic_order": "ferromagnetic", "kind_of_order_is_decided_in_this_method": false}, "notes_on_the_results": {"notes": ["The remaining notes are on the crystal's structure and ground state.", "Its volume ends 7% smaller than in the measured structure from which it began. The calculation leaves out thermal and zero-point expansion.", "The magnetic order is undecided, since the lowest states are too close to rank with confidence."]}, "run_times": {"this_property": ["Our DFT code, r²SCAN+rVV10 single point with density of states (51 atoms, 48 k-points, 504-point k-mesh for the density of states, spin-polarised): 2.8 min on 16 vCPUs (AMD EPYC)."]}}